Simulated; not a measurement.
{"formula": "Ca2AgAu4Si3", "space_group": "P-4m2", "property": "optical response and colour of a metal", "method": {"name": "r²SCAN", "program": "dft", "known_error": "In our tests on 21 metals, its reflectance near 633 nm missed the measured one by 4 percentage points in the median, but by 19 to 28 in copper, TiN and AuAl₂, and in an earlier test by 38 in VN."}, "notes": ["The spectrum is that of independent particles, without local fields or spin–orbit coupling. The free electrons' damping isn't calculated, but taken as 0.1 eV. The transitions between bands are smeared by 0.1 eV, and their lifetimes, which would smooth peaks and dips, are left out.", "A reflectance is a flat surface's at normal incidence, and the colour is that of its mirror reflection in daylight. They and ε are means over polarisations. The film is free-standing and has that mean ε, and the sunlight is AM1.5G. The sphere is far smaller than the wavelength, and a value for a range is a mean over photon energy. The dip is the lowest clear local minimum from 390 to 750 nm, and its place is only rough.", "r²SCAN puts the filled d bands of Au too high, so any transitions from them begin too low, in a true metal by some tenths of an eV.", "The lowest plasmon is taken as the first energy at which ε₁ rises through zero with an ε₂ under 2, or under 5 if that zero is sharp. The strongest peak of energy loss can lie far higher. Over 8 eV ε₁ often grazes zero, so the plasmon can be many eV wide, and another zero could have counted. Its energy hasn't been tested against measurement."], "values": {"unscreened_plasma_energy_of_free_electrons_eV": 5.11, "least_unscreened_plasma_energy_over_polarisations_eV": 4.75, "polarisation_of_plasmon_and_onset": "across c", "lowest_plasmon_eV": 12.6, "interband_onset_eV": null, "reflectance_percent": {"450 nm": 54, "550 nm": 56, "633 nm": 57, "650 nm": 57}, "permittivity_at_633_nm": {"ε1": -6.0, "ε2": 14}, "dip_in_reflectance": {"wavelength_nm": 740, "reflectance_percent": 52}, "interband_ε2": {"0.5 eV": 63, "0.75 eV": 32, "1 eV": 20, "1.25 eV": 17, "1.5 eV": 14, "2 eV": 13, "3 eV": 9.7, "5 eV": 5.6}, "plasmonic_quality_−ε1/ε2_at_633_nm": 0.43, "colour_CIELAB": {"L*": 79, "a*": -1, "b*": 2, "C*": 2}, "sunlight_absorbed_by_an_opaque_piece_percent": 38, "daylight_through_a_10_nm_film_percent": 33, "width_of_hyperbolic_range_eV": 0.0, "absorption_of_a_small_sphere_in_water_um2_per_um3": {"400 to 700 nm": 22, "700 to 1350 nm": 7.4}, "mean_interband_ε2_from_800_to_2500_nm": 26}, "structure": {"cell": {"a": 4.329, "c": 10.508}, "sites": [["Ca", "2g", 0, 0.5, 0.2535], ["Ag", "1a", 0, 0, 0], ["Au", "1c", 0.5, 0.5, 0.5], ["Au", "1d", 0, 0, 0.5], ["Au", "2g", 0, 0.5, 0.8532], ["Si", "1b", 0.5, 0.5, 0], ["Si", "2g", 0, 0.5, 0.628]], "relaxed_in": "r²SCAN", "starting_structure": "a calculated one from the Alexandria database"}, "ground_state": {"method": "r²SCAN", "program": "dft", "energy_above_hull_meV_per_atom": 59, "magnetic_order": "none"}, "notes_on_the_results": {"notes": ["The free electrons' plasma energy is 5.11 eV (5.3 across c and 4.8 along c). The plasmon is given for light polarised across c, where the crystal conducts best. That polarisation's ε₁ first rises through zero at 1.66 eV, but with an ε₂ of 14 that is too damped to count as a plasmon. The lowest zero that is sharp, or has little loss, is the plasmon at 12.60 eV.", "For light polarised across c, the ε₂ of the transitions between bands is already over 1 at 0.3 eV, the lowest energy that is looked at, so no onset is given. A clear window, in which it stays under 1 just above the plasmon, is looked for only where the plasmon lies under 5 eV.", "At 633 nm, by axis, ε is 0.02 + 13i across c and −18 + 15i along c. Depending on the polarisation, it reflects 47% across c and 76% along c, a contrast of 29 points.", "The absorption of a small sphere of it in water has no strong, clear peak between 0.5 and 5 eV, but rises to 69 μm² per μm³ by 5 eV. The sphere's plasmon needs ε₁ near −3.5 and a small ε₂.", "From 3.02 eV to 3.81 eV, ε₁ is negative for one polarisation and positive for another, and that is the widest of several such stretches. But to count as hyperbolic it has to be larger in size than ε₂ in both, and no such range is 0.05 eV wide. Within that stretch it comes nearest at 3.20 eV, where ε is −3.9 + 11i across c and 1.0 + 6.7i along c."]}, "run_times": {"this_property": ["r²SCAN single point with independent-particle optics (10 atoms, 294 k-points, 147-point k-mesh for the optics, 133 bands, k·p interpolation between the k-points): 81 s on 4 vCPUs (AMD EPYC)."]}}